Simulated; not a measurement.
{"formula": "Ba2FeN2", "space_group": "C2/m", "property": "orbital make-up of the electronic states", "method": {"name": "r²SCAN, with Löwdin's projections of the states", "program": "our DFT code", "known_error": "In our tests on 61 crystals, our DFT code and VASP agreed within 0.05 eV on a centre and 1 point on a share nine times in ten, but another choice of orbitals often changes a share by 10 to 60% of itself, and typically moves a centre by 0.1 eV, or by 0.3 for an early metal's d and 0.7 for a metal's p."}, "notes": ["Our DFT code projects the states on free atoms' orbitals, made orthogonal by Löwdin's method, and our own script averages over energy, so counts and shares are approximate.", "A shell's centre is the mean energy of the middle 80% of its filled states, over all its element's atoms, and its marks are the means around their 10% and 90% points. Its count includes its share of the bonds, so a formally empty shell has one too.", "What a shell has below the lowest energy that is counted, as in the 2s bands of N, O and F, is left out, so its count can be short.", "Energies are from the valence-band top, and states are counted down to −12 eV, or −17 for Ba 5p. A shell may have gaps between its marks, so its centre is a mean and needn't be a level. Weight in a distant band can pull a mark far out, and the centre too.", "The shares of the highest filled and the lowest empty state are means over any states that are degenerate with them. Those within 0.3 eV can differ, since a flatter band nearby can outweigh that state.", "The rest of the states lies in shells that aren't named, such as most elements' outer s, or in no orbital, as between the atoms. Most metals' empty p shells aren't projected on, so their neighbours' counts and shares take in part of that weight.", "The empty d shell of Ba is projected on for the shares, and not for the counts.", "The d shell of Ba is wide enough to take in part of the neighbours' states, so its weight in the filled states can be too high.", "These states are calculated without spin–orbit coupling, which would split Ba 5p.", "The remaining notes are on the crystal's structure and ground state.", "r²SCAN can choose the wrong magnetic order, or give one to a crystal that really has none.", "r²SCAN puts the magnetic metals Cr, Fe and Co too low in energy beside many of their compounds, so this crystal's energy above the hull may be too high."], "caution": "The crystal's structure or ground state is in some doubt; see the notes after the results.", "structure": {"cell": {"a": 11.953, "b": 5.692, "c": 7.747, "beta": 126.61}, "sites": [["Ba", "4i", 0.0596, 0, 0.2939], ["Ba", "4i", 0.3147, 0, 0.9107], ["Fe", "4i", 0.3755, 0, 0.3698], ["N", "4i", 0.1929, 0, 0.1187], ["N", "4i", 0.4824, 0, 0.6699]], "relaxed_in": "r²SCAN", "starting_structure": "a calculated one from the Alexandria database"}, "values": {"filled_shells": {"Ba 5p": {"electrons_per_atom": 5.9, "centre_eV": -13.4, "lower_mark_eV": -14.8, "upper_mark_eV": -12.4}, "Fe 3d": {"electrons_per_atom": 6.4, "centre_eV": -2.81, "lower_mark_eV": -4.7, "upper_mark_eV": -0.8}, "N 2p": {"electrons_per_atom": 4.5, "centre_eV": -2.76, "lower_mark_eV": -4.6, "upper_mark_eV": -1.0}}, "shares_within_0.3_eV_of_the_valence_band_top_percent": {"N 2p": 36, "Fe 3d": 33, "Ba 5d": 24, "the rest": 7}, "shares_within_0.3_eV_of_the_conduction_band_bottom_percent": {"Ba 5d": 80, "Fe 3d": 11, "N 2p": 5, "the rest": 4}, "shares_of_the_highest_filled_state_percent": {"N 2p": 39, "Fe 3d": 31, "Ba 5d": 22, "the rest": 8}, "shares_of_the_lowest_empty_state_percent": {"Ba 5d": 83, "Fe 3d": 9, "N 2p": 6, "the rest": 3}}, "ground_state": {"method": "r²SCAN", "program": "our DFT code", "energy_above_hull_meV_per_atom": 43, "magnetic_order": "antiferromagnetic"}, "notes_on_the_results": {"notes": ["The highest energy at which Ba 5p holds most of the states is −11.82 eV, with no empty range between that and the next filled states.", "The remaining notes are on the crystal's structure and ground state.", "Calculated moments can open a gap as narrow as this crystal's in one that is really a metal, as r²SCAN's do in TaSe₂, though a real gap may also be wider."]}, "run_times": {"this_property": ["Our DFT code, r²SCAN single point with density of states, 2 runs (10 atoms, 7×7×7 k-mesh, 12×12×12 k-mesh for the density of states, spin-polarised): 2.9 to 3.0 min each on 16 vCPUs (AMD EPYC).", "Of these, the runs added for the analysis of the shells (methods run: r²SCAN) used 49 vCPU-minutes.", "Of these, the runs added for the analysis of the band edges (methods run: r²SCAN) used 47 vCPU-minutes.", "A calculation may also rest on runs that weren't added for it."]}}